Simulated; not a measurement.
{"formula": "Y2Pt5Cu2Au", "space_group": "P4/mbm", "property": "optical response and colour of a metal", "method": {"name": "r²SCAN", "program": "dft", "known_error": "In our tests on 21 metals, its reflectance near 633 nm missed the measured one by 4 percentage points in the median, but by 19 to 28 in copper, TiN and AuAl₂, and in an earlier test by 38 in VN."}, "notes": ["The spectrum is that of independent particles, without local fields or spin–orbit coupling. The free electrons' damping isn't calculated, but taken as 0.1 eV. The transitions between bands are smeared by 0.1 eV, and their lifetimes, which would smooth peaks and dips, are left out.", "A reflectance is a flat surface's at normal incidence, and the colour is that of its mirror reflection in daylight. They and ε are means over polarisations. The film is free-standing and has that mean ε, and the sunlight is AM1.5G. The sphere is far smaller than the wavelength, and a value for a range is a mean over photon energy.", "r²SCAN puts the filled d bands of Cu too high, so any transitions from them begin too low, in a true metal by some tenths of an eV.", "The lowest plasmon is taken as the first energy at which ε₁ rises through zero with an ε₂ under 2, or under 5 if that zero is sharp. The strongest peak of energy loss can lie far higher. Over 8 eV ε₁ often grazes zero, so the plasmon can be many eV wide, and another zero could have counted. Its energy hasn't been tested against measurement."], "values": {"unscreened_plasma_energy_of_free_electrons_eV": 3.28, "least_unscreened_plasma_energy_over_polarisations_eV": 3.07, "polarisation_of_plasmon_and_onset": "along c", "lowest_plasmon_eV": 12.86, "interband_onset_eV": null, "reflectance_percent": {"450 nm": 56, "550 nm": 57, "633 nm": 59, "650 nm": 60}, "permittivity_at_633_nm": {"ε1": -2.8, "ε2": 23}, "interband_ε2": {"0.5 eV": 76, "0.75 eV": 43, "1 eV": 41, "1.25 eV": 36, "1.5 eV": 33, "2 eV": 22, "3 eV": 16, "5 eV": 6.8}, "plasmonic_quality_−ε1/ε2_at_633_nm": 0.12, "colour_CIELAB": {"L*": 80, "a*": 1, "b*": 0, "C*": 1}, "sunlight_absorbed_by_an_opaque_piece_percent": 39, "daylight_through_a_10_nm_film_percent": 20, "width_of_hyperbolic_range_eV": 0.0, "absorption_of_a_small_sphere_in_water_um2_per_um3": {"400 to 700 nm": 13, "700 to 1350 nm": 4.2}, "mean_interband_ε2_from_800_to_2500_nm": 42}, "structure": {"cell": {"a": 9.226, "c": 3.954}, "sites": [["Y", "4g", 0.1789, 0.6789, 0], ["Pt", "2c", 0, 0.5, 0.5], ["Pt", "8j", 0.0689, 0.208, 0.5], ["Cu", "4g", 0.3809, 0.8809, 0], ["Au", "2a", 0, 0, 0]], "relaxed_in": "r²SCAN", "starting_structure": "a calculated one from the Alexandria database"}, "ground_state": {"method": "r²SCAN", "program": "dft", "energy_above_hull_meV_per_atom": 34, "magnetic_order": "none"}, "notes_on_the_results": {"notes": ["The free electrons' plasma energy is 3.28 eV (3.1 across c and 3.7 along c). The plasmon is given for light polarised along c, where the crystal conducts best. That polarisation's ε₁ first rises through zero at 0.79 eV, but with an ε₂ of 37 that is too damped to count as a plasmon. The lowest zero that is sharp, or has little loss, is the plasmon at 12.86 eV.", "For light polarised along c, the ε₂ of the transitions between bands is already over 1 at 0.3 eV, the lowest energy that is looked at, so no onset is given. A clear window, in which it stays under 1 just above the plasmon, is looked for only where the plasmon lies under 5 eV.", "At 633 nm, by axis, ε is 0.88 + 24i across c and −10 + 21i along c. Depending on the polarisation, it reflects 56% across c and 65% along c, a contrast of 9 points.", "The absorption of a small sphere of it in water has no strong, clear peak between 0.5 and 5 eV, but rises to 73 μm² per μm³ by 5 eV. The sphere's plasmon needs ε₁ near −3.5 and a small ε₂.", "From 1.72 eV to 2.23 eV, ε₁ is negative for one polarisation and positive for another, and that is the widest of several such stretches. But to count as hyperbolic it has to be larger in size than ε₂ in both, and no such range is 0.05 eV wide. Within that stretch it comes nearest at 2.10 eV, where ε is 1.1 + 23i across c and −5.8 + 17i along c."]}, "run_times": {"this_property": ["r²SCAN single point with independent-particle optics (20 atoms, 192 k-points, 96-point k-mesh for the optics, 342 bands, k·p interpolation between the k-points): 2.5 min on 4 vCPUs (AMD EPYC)."]}}